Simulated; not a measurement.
{"formula": "ZrTaSb", "space_group": "I4/mmm", "property": "plasma frequency and Fermi velocity", "method": {"name": "r²SCAN", "program": "The DFT code and BoltzTraP2 26.3.1", "known_error": "In our tests on 28 metals, its plasma frequencies missed the measured ones by 13% in the median and were mostly too high, most of all in the magnets Fe and FeSn, at 1.7 and 2.6 times the measured."}, "notes": ["BoltzTraP2 interpolated the bands from 1066 irreducible k-points. The sums over the Fermi surface are at 300 K, without spin–orbit coupling. The plasma frequency is Drude's, unscreened. All electrons are taken to have one mean free path λ, which isn't calculated. Correlations that make electrons heavier are left out."], "values": {"plasma_frequency_eV": 3.24, "rms_fermi_velocity_1e5_m_per_s": 4.34, "resistivity_times_mean_free_path_1e-16_ohm_m2": 21.6, "lowest_plasma_frequency_eV": 2.3, "highest_plasma_frequency_eV": 3.62, "resistivity_times_mean_free_path_along_best_axis_1e-16_ohm_m2": 17.6, "resistivity_times_mean_free_path_along_worst_axis_1e-16_ohm_m2": 40.3}, "structure": {"cell": {"a": 4.115, "c": 14.929}, "sites": [["Zr", "4e", 0, 0, 0.1646], ["Ta", "4c", 0, 0.5, 0], ["Sb", "4e", 0, 0, 0.3613]], "relaxed_in": "r²SCAN", "starting_structure": "a calculated one, made by putting other elements into a structure from the Materials Project or the Crystallography Open Database and relaxing it with the learned potential PET-OMat"}, "ground_state": {"method": "r²SCAN", "program": "dft", "energy_above_hull_meV_per_atom": 13, "magnetic_order": "none"}, "notes_on_the_results": {"notes": ["The plasma frequency is 3.62 eV in the ab plane and 2.30 along c, with a root mean square of 3.24. On their own k-mesh, these sums have 0.45 states per eV and atom at the Fermi level.", "The resistivity times λ is 17.6 × 10⁻¹⁶ Ω m² in the ab plane and 40.3 along c, with a harmonic mean of 21.6."]}, "run_times": {"this_property": ["r²SCAN single point with band energies, 2 runs (6 atoms, 400 k-points): 13 s (bands at 65 k-points) and 18 s (bands at 161 k-points) on 4 vCPUs (AMD EPYC).", "r²SCAN single point with band energies, 5 runs (6 atoms, 400 k-points): from 7 s (bands at 320 k-points) to 13 s (bands at 1,066 k-points) on 16 vCPUs (AMD EPYC), summing to 47 s.", "BoltzTraP2, band interpolation and Boltzmann transport, 4 runs (6 atoms, 5 bands): from 3 s (387 irreducible k-points) to 8 s (1,066 irreducible k-points) on 4 vCPUs (AMD EPYC), summing to 19 s.", "Together these used 16 vCPU-minutes."]}}